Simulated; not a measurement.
{"formula": "HfRh6In5", "space_group": "Cmmm", "property": "orbital make-up of the electronic states", "method": {"name": "r²SCAN, with Löwdin's projections of the states", "program": "our DFT code", "known_error": "In our tests on 61 crystals, our DFT code and VASP agreed within 0.05 eV on a centre and 1 point on a share nine times in ten, but another choice of orbitals often changes a share by 10 to 60% of itself, and typically moves a centre by 0.1 eV, or by 0.3 for an early metal's d and 0.7 for a metal's p."}, "notes": ["Our DFT code projects the states on free atoms' orbitals, made orthogonal by Löwdin's method, and our own script averages over energy, so counts and shares are approximate.", "A shell's centre is the mean energy of the middle 80% of its filled states, over all its element's atoms, and its marks are the means around their 10% and 90% points. Its count includes its share of the bonds, so a formally empty shell has one too.", "Energies are from the Fermi level, and states are counted down to −12 eV, or −17 for Hf 5d, In 5s and In 5p. A shell may have gaps between its marks, so its centre is a mean and needn't be a level. Weight in a distant band can pull a mark far out, and the centre too.", "Densities of states are of both spins, and are converged to about 5%, except beside narrow peaks and in dips. Those at the Fermi level are averaged over about 0.1 eV, so beside a steep edge they take in its tail.", "The rest of the states lies in shells that aren't named, such as most elements' outer s, or in no orbital, as between the atoms. Most metals' empty p shells aren't projected on, so their neighbours' counts and shares take in part of that weight.", "These states are calculated without spin–orbit coupling, which would split Hf 5d and In 5p."], "values": {"filled_shells": {"Hf 5d": {"electrons_per_atom": 2.8, "centre_eV": -3.38, "lower_mark_eV": -6.0, "upper_mark_eV": -1.2}, "Rh 4d": {"electrons_per_atom": 8.5, "centre_eV": -2.67, "lower_mark_eV": -4.5, "upper_mark_eV": -1.3}, "In 5s": {"electrons_per_atom": 1.0, "centre_eV": -7.02, "lower_mark_eV": -9.1, "upper_mark_eV": -3.9}, "In 5p": {"electrons_per_atom": 2.0, "centre_eV": -4.1, "lower_mark_eV": -7.6, "upper_mark_eV": -1.4}}, "states_at_the_fermi_level_per_eV_per_atom": 0.3, "mean_states_per_eV_per_atom_in_ranges_from_the_fermi_level": {"−1.5 to 0 eV": 0.45, "−0.3 to 0 eV": 0.29, "0 to 0.3 eV": 0.37, "0 to 1.5 eV": 0.44}, "shares_at_the_fermi_level_percent": {"Rh 4d": 58, "In 5p": 24, "Hf 5d": 7, "In 5s": 4, "the rest": 8}, "states_at_the_fermi_level_per_eV_per_atom_of_its_element": {"Hf 5d": 0.25, "Rh 4d": 0.34, "In 5s": 0.025, "In 5p": 0.17}}, "structure": {"cell": {"a": 4.407, "b": 13.236, "c": 6.799}, "sites": [["Hf", "2a", 0, 0, 0], ["Rh", "4l", 0, 0.5, 0.2464], ["Rh", "8n", 0, 0.1657, 0.2484], ["In", "2d", 0, 0, 0.5], ["In", "4i", 0, 0.3334, 0], ["In", "4j", 0, 0.3345, 0.5]], "relaxed_in": "r²SCAN", "starting_structure": "a calculated one from the Alexandria database"}, "ground_state": {"method": "r²SCAN", "program": "our DFT code", "energy_above_hull_meV_per_atom": 0, "magnetic_order": "none"}, "notes_on_the_results": {"notes": ["Within 1.5 eV of the Fermi level the density of states, per eV and atom and averaged over about 0.1 eV, is highest (1.40) at the lower end of that range. Within 1.5 eV of the Fermi level it is lowest (0.28) at −0.10 eV."]}, "run_times": {"this_property": ["Our DFT code, r²SCAN single point with density of states (12 atoms, 486 k-points, 2,560-point k-mesh for the density of states): 64 s on 16 vCPUs (AMD EPYC)."]}}